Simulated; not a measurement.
{"formula": "ZrWSi", "space_group": "Pnma", "property": "plasma frequency and Fermi velocity", "method": {"name": "r²SCAN", "program": "The DFT code and BoltzTraP2 26.3.1", "known_error": "In our tests on 28 metals, its plasma frequencies missed the measured ones by 13% in the median and were mostly too high, most of all in the magnets Fe and FeSn, at 1.7 and 2.6 times the measured."}, "notes": ["BoltzTraP2 interpolated the bands from 450 irreducible k-points. The sums over the Fermi surface are at 300 K, without spin–orbit coupling. The plasma frequency is Drude's, unscreened. All electrons are taken to have one mean free path λ, which isn't calculated. Correlations that make electrons heavier are left out."], "values": {"plasma_frequency_eV": 3.16, "rms_fermi_velocity_1e5_m_per_s": 4.15, "resistivity_times_mean_free_path_1e-16_ohm_m2": 21.8, "lowest_plasma_frequency_eV": 2.7, "highest_plasma_frequency_eV": 3.59, "resistivity_times_mean_free_path_along_best_axis_1e-16_ohm_m2": 17.0, "resistivity_times_mean_free_path_along_worst_axis_1e-16_ohm_m2": 28.8}, "structure": {"cell": {"a": 6.951, "b": 3.544, "c": 8.202}, "sites": [["Zr", "4c", 0.0407, 0.25, 0.167], ["W", "4c", 0.1305, 0.25, 0.5591], ["Si", "4c", 0.2573, 0.25, 0.8598]], "relaxed_in": "r²SCAN", "starting_structure": "a calculated one, made by putting other elements into a structure from the Materials Project or the Crystallography Open Database and relaxing it with the learned potential PET-OMat"}, "ground_state": {"method": "r²SCAN", "program": "dft", "energy_above_hull_meV_per_atom": 0, "magnetic_order": "none"}, "notes_on_the_results": {"notes": ["The plasma frequency is 3.59 eV along a, 3.12 along c and 2.70 along b, with a root mean square of 3.16. On their own k-mesh, these sums have 0.37 states per eV and atom at the Fermi level.", "The resistivity times λ is 17.0 × 10⁻¹⁶ Ω m² along a, 22.6 along c and 28.8 along b, with a harmonic mean of 21.8."]}, "run_times": {"this_property": ["r²SCAN single point with band energies, 2 runs (12 atoms, 216 k-points): 20 s (bands at 75 k-points) and 29 s (bands at 320 k-points) on 4 vCPUs (Intel Xeon).", "r²SCAN single point with band energies, 3 runs (12 atoms, 216 k-points): from 9 s (bands at 320 k-points) to 19 s (bands at 450 k-points) on 16 vCPUs, summing to 39 s.", "BoltzTraP2, band interpolation and Boltzmann transport, 3 runs (12 atoms): from 3 s (6 bands, 75 irreducible k-points) to 4 s (7 bands, 450 irreducible k-points) on 4 vCPUs (Intel Xeon), summing to 10 s.", "Together these used 14 vCPU-minutes."]}}